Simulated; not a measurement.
{"subject": "A step of wet etching: the Si–O bond of Si(OSiH₃)₃–OSiH₃, attacked in water by F⁻ with NH₄⁺, with 3 further water molecules", "context": "The cluster is a free molecule that stands for one site of SiO₂, with no lattice to hold it. The etchant is met in ammonium fluoride. Clusters and etchants are crossed systematically, so this needn't be a workable etch, and one step's rate isn't a film's etch rate.", "cluster_smiles": "[SiH3]O[Si:1](O[SiH3])(O[SiH3])[O:2][SiH3]", "etchant_smiles": "[F-:3].[NH4+]", "numbered_atoms": "1 is the centre, 2 leaves it, and 3 or an atom like it attacks. Protons on N, O, S and halogens are free to move, so the names are of the starting forms.", "total_charge": 0, "method": {"search": "A learned potential (OrbMol-v2), with a correction for the solvent that we fitted to DFT, searched at random for the complexes, intermediates and saddles, with protons passing directly or by way of the other molecules. It kept only paths on which the named etchant breaks the named bond, though a water may bind the centre too, and which leave the cluster's other bonds whole. So an attack by another of the molecules, on another bond or on a capping group may be faster. Most of that search ran on a quicker network that we taught to copy the potential, which then refined the lowest. All structures are closed shells, so no path by way of radicals, or of the solid's own electrons and holes, was searched.", "structures_and_vibrations": "B3LYP-D4 in PySCF, in a C-PCM continuum of water with SMD's radii (but at least 2 Å for metals), then converged the lowest candidates, followed each saddle downhill to both its ends by relaxations in short steps, and gave the vibrations, by differences of its forces. Its basis is def2-SVP on H to F, and def2-TZVP on heavier atoms without the main groups' f functions, with diffuse functions on N, chalcogens and halogens. Every structure, vibration and energy here is from DFT or beyond. ", "energies": "Final energies are single points by PySCF, in the def2-TZVPD basis with density fitting, in SMD's continuum of water at 25 °C, with SMD18's radii for Br and I and at least 2 Å for each metal. Elements past Kr have def2's scalar-relativistic core potentials, and there is no other relativity, no spin–orbit coupling and no counterpoise correction. The second continuum is C-PCM, with 1.2 times the van der Waals radii (1.32 Å for H, and at least 2.4 Å for metals) and no surface tensions. The values in a vacuum are on the same structures. There most ions with two or more negative charges don't bind their last electrons, which only the basis holds in. CCSD(T) is a composite estimate of its basis limit in a vacuum, with ωB97M-V's solvation energy added: Hartree–Fock in quadruple zeta, MP2's correlation extrapolated from triple and quadruple zeta (both by PySCF), and Psi4's DLPNO-CCSD(T) less its local MP2 in triple zeta, with its normal cut-offs, but for a tight one on pairs and looser ones on triples. The bases are jun-cc-pV(n+d)Z for H, B to F and Al to Cl, cc-pwCVnZ for the d block, and aug-cc-pwCVnZ less its highest diffuse shell for the heavier p block, with core potentials from Cu on. The d block's outer cores and the heavier p block's d shells are correlated, and other cores are frozen. On 14 small reactions of ours, the local approximation was 0.014 eV (0.6% of their mean size) from canonical CCSD(T) on average, and at most 0.04 eV (3%), and bound every complex a little too weakly.", "charges_and_bond_orders": "Charges, Wiberg's bond orders (both in intrinsic atomic orbitals) and frontier levels are ωB97M-V's in SMD. Atoms are numbered by their lines in that point's own structure, and angles are in degrees.", "free_energies": "A free energy adds to each method's energy the zero-point and thermal terms of a rigid rotor and harmonic oscillator, with Grimme's free-rotor entropy for soft modes, at 1 mol/L. Each state is the lowest arrangement that was found for it, with no symmetry number or entropy of conformers, so values are for one bond. Changes of conformer and of hydrogen bonds, the moves of protons away from an intermediate's centre or within the reactants' and products' complexes, and a metal's uptake of water are all taken to be fast.", "barriers_and_rates": "The barrier is the largest rise in free energy along the path, from the separate reactants, their complex, or any intermediate that is reached before that rise's top. B3LYP-D4, with estimated thermal terms, judges which minima off the path are so reached. But where such a minimum seemed deep enough to raise the barrier, and its way in lay within about 30 kJ/mol of that top, ωB97M-V at 25 °C settles it for all methods. Every method's barrier is along the path that is lowest by ωB97M-V, which needn't be its own lowest. Rates are Eyring's, with no tunnelling or recrossing. The continuum is that of pure water at 25 °C at every temperature, which is a rough stand-in for a hot or concentrated bath, and its own entropy is counted in the energy. Bringing molecules together costs a gas's entropy here, so a barrier from the separate reactants probably grows too fast with temperature, by roughly 15 kJ/mol in 100 K, and these rates give no reliable activation energy."}, "known_errors": "These calculations missed their check against measurements, in every method. On 31 measured rates of molecules in water, ωB97M-V's barriers are 13 kJ/mol (17%) off on average, which is over a hundredfold in rate. It orders 49 of 53 clearly different pairs of molecules' rates rightly, but its differences are about as far off as the measured ones are large. Against 19 etch rates of Si, Ge and their compounds, each taken as one site's barrier, it's 27 kJ/mol (30%) off, and orders only 16 of 21 clear pairs rightly, so it doesn't predict selectivities. Its 22 activation energies are 30 kJ/mol (51%) too low on average. No molecule tested an oxidation, fluoride's attack on Si, or any bond of Si or Ge but Si–O, and nothing tested HfO₂, ZrO₂, a low-k film or any III–V compound but AlN. For Si–O bonds, ωB97M-V's barriers are 13 kJ/mol (19%) too high on average for four methylsiloxanes with H₃O⁺ and OH⁻, but 30 (30%) too low against six etch rates of silica. In our own tests, three new searches in place of the one, with an earlier and less thorough way of following them up, moved 102 barriers by 4 kJ/mol (6%) on average, 13 of them by over 10, and by at most 26. Converging and vibrating the structures again in a triple-zeta basis on every atom moved 21 smaller cases' barriers by 1.2 kJ/mol (1.4%) on average, and by at most 4. The forces leave out the grid's response. Adding it, on a finer grid, moved 34 structures' free energies by 0.3 kJ/mol on average (0.4% of a typical barrier), and by at most 3.", "separate_reactants": {"about": "The zero of every level is the cluster alone at 1 mol/L, and the etchant together with its waters at 1 mol/L, each in the continuum. That leaves out the coming together of F⁻ and NH₄⁺ from a dilute bath, whose free energy is −6 kJ/mol by ωB97M-V at 1 mol/L, from three waters round each. The etchant's waters are arranged as in a further search, for forms with fewer hydrogen bonds, whose softer vibrations lower the free energy. ", "cluster": {"centre": "Si3", "centre's_charge": 1.95, "centre's_neighbours": [{"atoms": "Si3–O8", "group": "O(Si), which leaves", "length_ang": 1.62, "bond_order": 0.73, "charge": -1.02, "hydrogen_bonds_accepted": 0}, {"atoms": "Si3–O2", "group": "O(Si)", "length_ang": 1.618, "bond_order": 0.73, "charge": -1.01, "hydrogen_bonds_accepted": 0, "angle_from_the_leaving_atom": 110}, {"atoms": "Si3–O4", "group": "O(Si)", "length_ang": 1.62, "bond_order": 0.73, "charge": -1.02, "hydrogen_bonds_accepted": 0, "angle_from_the_leaving_atom": 110}, {"atoms": "Si3–O6", "group": "O(Si)", "length_ang": 1.615, "bond_order": 0.74, "charge": -1.01, "hydrogen_bonds_accepted": 0, "angle_from_the_leaving_atom": 110}], "highest_filled_eV": -11.039, "lowest_empty_eV": 0.713, "imaginary_modes_counted_as_real_per_cm": ["9i"]}, "etchant_with_its_waters": {"molecules": "F⁻ + NH₄⁺ + 3 H₂O", "highest_filled_eV": -11.274, "imaginary_modes_counted_as_real_per_cm": ["50i", "33i", "23i", "15i"]}}, "mechanism": "associative: the centre takes a new group, and the bond breaks afterwards", "lowest_path_found": [{"point": "the reactants' complex", "molecules": "Si₅H₁₂O₄ + F⁻ + NH₄⁺ + 3 H₂O", "free_energy_at_25_C_kJ_per_mol": {"ωB97M-V": 50.2, "PBE0-D3(BJ)": 44.7, "r²SCAN-D4": 47.3, "LC-ωPBE-D3(BJ)": 50.7, "ωB97M-V in C-PCM": 49.8}, "energy_without_thermal_terms_by_ωB97M-V_kJ_per_mol": -35.1, "centre": "Si3", "centre's_charge": 1.93, "centre's_neighbours": [{"atoms": "Si3–O8", "group": "O(Si), which leaves", "length_ang": 1.613, "bond_order": 0.74, "charge": -1.01, "hydrogen_bonds_accepted": 0}, {"atoms": "Si3–O2", "group": "O(Si)", "length_ang": 1.623, "bond_order": 0.73, "charge": -1.01, "hydrogen_bonds_accepted": 1, "angle_from_the_leaving_atom": 110}, {"atoms": "Si3–O4", "group": "O(Si)", "length_ang": 1.624, "bond_order": 0.73, "charge": -1.0, "hydrogen_bonds_accepted": 1, "angle_from_the_leaving_atom": 110}, {"atoms": "Si3–O6", "group": "O(Si)", "length_ang": 1.623, "bond_order": 0.73, "charge": -1.0, "hydrogen_bonds_accepted": 1, "angle_from_the_leaving_atom": 111}]}, {"point": "saddle 1", "what": "Between the two ends of its descents, Si3–F10 forms.", "unstable_mode_per_cm": "122i", "that_mode_mostly_changes": ["Si3–F10"], "free_energy_at_25_C_kJ_per_mol": {"ωB97M-V": 53.0, "PBE0-D3(BJ)": 63.4, "r²SCAN-D4": 54.3, "LC-ωPBE-D3(BJ)": 61.0, "ωB97M-V in C-PCM": 53.2}, "energy_without_thermal_terms_by_ωB97M-V_kJ_per_mol": -38.3, "centre": "Si3", "centre's_charge": 1.89, "centre's_neighbours": [{"atoms": "Si3–O8", "group": "O(Si), which leaves", "length_ang": 1.688, "bond_order": 0.61, "charge": -1.01, "hydrogen_bonds_accepted": 1}, {"atoms": "Si3–O2", "group": "O(Si)", "length_ang": 1.633, "bond_order": 0.72, "charge": -1.0, "hydrogen_bonds_accepted": 0, "angle_from_the_leaving_atom": 99}, {"atoms": "Si3–O4", "group": "O(Si)", "length_ang": 1.631, "bond_order": 0.73, "charge": -1.0, "hydrogen_bonds_accepted": 0, "angle_from_the_leaving_atom": 98}, {"atoms": "Si3–O6", "group": "O(Si)", "length_ang": 1.635, "bond_order": 0.71, "charge": -1.01, "hydrogen_bonds_accepted": 0, "angle_from_the_leaving_atom": 99}, {"atoms": "Si3–F10", "group": "F", "length_ang": 2.213, "bond_order": 0.2, "charge": -0.64, "hydrogen_bonds_accepted": 2, "angle_from_the_leaving_atom": 179}], "other_imaginary_modes_counted_as_real_per_cm": ["26i"]}, {"point": "intermediate 1", "what": "an adduct", "molecules": "Si₅H₁₂O₄F⁻ + NH₄⁺ + 3 H₂O", "free_energy_at_25_C_kJ_per_mol": {"ωB97M-V": 39.0, "PBE0-D3(BJ)": 46.2, "r²SCAN-D4": 39.7, "LC-ωPBE-D3(BJ)": 45.1, "ωB97M-V in C-PCM": 39.3}, "energy_without_thermal_terms_by_ωB97M-V_kJ_per_mol": -58.5, "centre": "Si3", "centre's_charge": 1.88, "centre's_neighbours": [{"atoms": "Si3–O8", "group": "O(Si), which leaves", "length_ang": 1.761, "bond_order": 0.53, "charge": -1.01, "hydrogen_bonds_accepted": 1}, {"atoms": "Si3–O2", "group": "O(Si)", "length_ang": 1.666, "bond_order": 0.68, "charge": -1.0, "hydrogen_bonds_accepted": 0, "angle_from_the_leaving_atom": 91}, {"atoms": "Si3–O4", "group": "O(Si)", "length_ang": 1.681, "bond_order": 0.65, "charge": -0.99, "hydrogen_bonds_accepted": 1, "angle_from_the_leaving_atom": 91}, {"atoms": "Si3–O6", "group": "O(Si)", "length_ang": 1.679, "bond_order": 0.66, "charge": -1.0, "hydrogen_bonds_accepted": 1, "angle_from_the_leaving_atom": 90}, {"atoms": "Si3–F10", "group": "F", "length_ang": 1.741, "bond_order": 0.47, "charge": -0.62, "hydrogen_bonds_accepted": 0, "angle_from_the_leaving_atom": 179}]}, {"point": "saddle 2", "what": "Between the two ends of its descents, Si3–O8 breaks.", "unstable_mode_per_cm": "141i", "that_mode_mostly_changes": ["Si3–O8"], "free_energy_at_25_C_kJ_per_mol": {"ωB97M-V": 90.1, "PBE0-D3(BJ)": 92.0, "r²SCAN-D4": 85.4, "LC-ωPBE-D3(BJ)": 96.3, "ωB97M-V in C-PCM": 88.8}, "energy_without_thermal_terms_by_ωB97M-V_kJ_per_mol": -2.9, "centre": "Si3", "centre's_charge": 1.95, "centre's_neighbours": [{"atoms": "Si3–O8", "group": "O(Si), which leaves", "length_ang": 2.44, "bond_order": 0.16, "charge": -1.02, "hydrogen_bonds_accepted": 2}, {"atoms": "Si3–O2", "group": "O(Si)", "length_ang": 1.615, "bond_order": 0.73, "charge": -1.0, "hydrogen_bonds_accepted": 0, "angle_from_the_leaving_atom": 79}, {"atoms": "Si3–O4", "group": "O(Si)", "length_ang": 1.621, "bond_order": 0.74, "charge": -1.0, "hydrogen_bonds_accepted": 0, "angle_from_the_leaving_atom": 82}, {"atoms": "Si3–O6", "group": "O(Si)", "length_ang": 1.619, "bond_order": 0.73, "charge": -1.01, "hydrogen_bonds_accepted": 0, "angle_from_the_leaving_atom": 79}, {"atoms": "Si3–F10", "group": "F", "length_ang": 1.648, "bond_order": 0.57, "charge": -0.61, "hydrogen_bonds_accepted": 0, "angle_from_the_leaving_atom": 179}]}, {"point": "the products' complex", "molecules": "Si₄H₁₀O₄F⁻ + SiH₄O + NH₄⁺ + 2 H₂O", "free_energy_at_25_C_kJ_per_mol": {"ωB97M-V": 51.7, "PBE0-D3(BJ)": 57.3, "r²SCAN-D4": 48.0, "LC-ωPBE-D3(BJ)": 61.5, "ωB97M-V in C-PCM": 48.3}, "energy_without_thermal_terms_by_ωB97M-V_kJ_per_mol": -51.2, "centre": "Si3", "centre's_charge": 1.89, "centre's_neighbours": [{"atoms": "Si3–O8", "group": "OH(Si), which leaves", "length_ang": 3.719, "bond_order": 0, "charge": -0.91, "hydrogen_bonds_accepted": 1}, {"atoms": "Si3–O2", "group": "O(Si)", "length_ang": 1.734, "bond_order": 0.57, "charge": -1.03, "hydrogen_bonds_accepted": 0}, {"atoms": "Si3–O4", "group": "O(Si)", "length_ang": 1.668, "bond_order": 0.67, "charge": -1.01, "hydrogen_bonds_accepted": 0}, {"atoms": "Si3–O6", "group": "O(Si)", "length_ang": 1.682, "bond_order": 0.64, "charge": -1.01, "hydrogen_bonds_accepted": 1}, {"atoms": "Si3–F10", "group": "F", "length_ang": 1.768, "bond_order": 0.43, "charge": -0.6, "hydrogen_bonds_accepted": 1}, {"atoms": "Si3–O14", "group": "OH", "length_ang": 1.685, "bond_order": 0.68, "charge": -0.86, "hydrogen_bonds_accepted": 1}]}], "barrier": {"at_25_C_kJ_per_mol": {"ωB97M-V": 90.1, "PBE0-D3(BJ)": 92.0, "r²SCAN-D4": 85.4, "LC-ωPBE-D3(BJ)": 96.3, "ωB97M-V in C-PCM": 88.8}, "range_over_the_methods_kJ_per_mol": 10.9, "that_range_as_percent_of_ωB97M-V's_barrier": 12, "by_ωB97M-V_it_runs": "from the separate reactants to saddle 2", "its_parts_by_ωB97M-V_kJ_per_mol": {"energy_in_a_vacuum": -73.9, "the_continuum": 71.0, "zero_point_energy": 15.7, "thermal_enthalpy": -9.3, "minus_T_times_entropy": 86.7}, "the_same_rise_by_the_structures'_B3LYP-D4_kJ_per_mol": 101.1}, "rates": [{"celsius": 25, "barrier_by_ωB97M-V_kJ_per_mol": 90.1, "log10_of_the_rate_per_second_with_1_mol_per_L_of_etchant_with_its_parts_together": {"ωB97M-V": -3.0, "PBE0-D3(BJ)": -3.3, "r²SCAN-D4": -2.2, "LC-ωPBE-D3(BJ)": -4.1, "ωB97M-V in C-PCM": -2.8}}, {"celsius": 80, "barrier_by_ωB97M-V_kJ_per_mol": 104.3, "log10_of_the_rate_per_second_with_1_mol_per_L_of_etchant_with_its_parts_together": {"ωB97M-V": -2.6, "PBE0-D3(BJ)": -2.8, "r²SCAN-D4": -1.9, "LC-ωPBE-D3(BJ)": -3.5, "ωB97M-V in C-PCM": -2.4}}], "net_reaction": {"about": "That bond's reaction with the neutral reagent, between separate molecules in the continuum with no explicit water, each at 1 mol/L but for water, which is pure. Against eight measured equilibria, ωB97M-V's net reactions are 28 kJ/mol (109%) too favourable for the four in which HF replaces a borate's OH, and 6 (47%) off on average for the rest. Against the NBS tables (Wagman et al., J. Phys. Chem. Ref. Data 11, Suppl. 2, 1982), ωB97M-V in SMD hydrates a lone HF 14 kJ/mol (43%) too weakly, and a water 4 kJ/mol (16%) too strongly, which by itself makes the side with HF too high.", "smiles": "F + [SiH3]O[Si](O[SiH3])(O[SiH3])O[SiH3] >> F[Si](O[SiH3])(O[SiH3])O[SiH3] + O[SiH3]", "free_energy_at_25_C_kJ_per_mol": {"ωB97M-V": -24.6, "PBE0-D3(BJ)": -21.9, "r²SCAN-D4": -27.3, "LC-ωPBE-D3(BJ)": -19.9, "CCSD(T)": -23.9, "ωB97M-V in C-PCM": -21.8}, "energy_without_thermal_terms_by_ωB97M-V_kJ_per_mol": -20.7}, "other_saddles_or_held_points": {"about": "These are the structures' own B3LYP-D4 energies, with no thermal terms, above the reactants' complex. None is on the paths above.", "list": [{"between": ["intermediate 1", "an adduct"], "is_a_saddle": true, "energy_kJ_per_mol": 62.1, "changing_bonds_ang": ["O–H 1.15", "N–H 1.47", "O–H 1.28", "O–H 1.09"]}, {"between": ["the products' complex", "an adduct"], "is_a_saddle": true, "energy_kJ_per_mol": 64.7, "changing_bonds_ang": ["Si–O 2.15"]}, {"between": ["intermediate 1", "an adduct"], "is_a_saddle": true, "energy_kJ_per_mol": 65.0, "changing_bonds_ang": ["O–H 1.15", "O–H 1.28"]}]}, "starts_in_the_search": 9450, "series": ["Si–OSiH₃, with OH or OSiH₃ on the centre, in which what changes is the number of OSiH₃ groups on the centre", "Si–OSiH₃, with F or OSiH₃ on the centre, in which what changes is the number of OSiH₃ groups on the centre", "Si–OSiH₃, with OSiH₃ or CH₃ on the centre, in which what changes is the number of CH₃ groups on the centre", "Si–OSiH₃, with OSiH₃ or H on the centre, in which what changes is the number of H groups on the centre", "Si(OSiH₃)₃–OSiH₃ with each etchant"], "structures_ang": {"the separate cluster": ["Si -1.192 -1.717 2.276", "O -0.596 -0.362 1.550", "Si -0.119 0.371 0.189", "O 1.457 0.733 0.298", "Si 2.892 0.341 1.013", "O -0.957 1.737 -0.004", "Si -1.911 2.668 -0.976", "O -0.377 -0.610 -1.075", "Si 0.247 -1.410 -2.373", "H -0.313 -2.060 3.416", "H -2.563 -1.438 2.763", "H -1.220 -2.835 1.303", "H 3.979 0.722 0.084", "H 2.938 -1.116 1.281", "H 3.029 1.087 2.286", "H -2.137 1.975 -2.267", "H -3.203 2.896 -0.291", "H -1.230 3.962 -1.209", "H -0.202 -0.740 -3.615", "H 1.728 -1.398 -2.302", "H -0.251 -2.804 -2.345"], "the reactants' complex": ["Si 1.203 -0.176 2.980", "O 0.941 -0.237 1.338", "Si 0.075 -1.110 0.279", "O 0.912 -1.265 -1.104", "Si 1.915 -2.366 -1.847", "O -1.304 -0.312 -0.035", "Si -2.582 -0.301 -1.097", "O -0.222 -2.570 0.897", "Si -1.228 -3.694 1.568", "F -0.152 3.686 0.378", "N 1.951 2.240 -0.160", "O -1.094 3.040 -1.954", "O -1.543 2.013 1.848", "O 0.895 1.283 -2.649", "H 1.652 1.196 3.297", "H 2.255 -1.156 3.335", "H -0.052 -0.503 3.694", "H 1.138 -3.575 -2.201", "H 2.440 -1.710 -3.063", "H 3.019 -2.723 -0.927", "H -3.439 -1.479 -0.833", "H -3.334 0.949 -0.862", "H -2.068 -0.349 -2.484", "H -1.140 -4.936 0.768", "H -2.616 -3.178 1.563", "H -0.785 -3.951 2.957", "H 1.146 2.883 0.120", "H 1.775 1.919 -1.135", "H 1.954 1.416 0.454", "H 2.851 2.723 -0.098", "H -0.798 3.317 -1.041", "H -2.041 2.857 -1.878", "H -1.517 1.202 1.315", "H -1.017 2.664 1.313", "H 0.732 0.396 -2.286", "H 0.080 1.807 -2.451"], "saddle 1": ["Si -0.362 1.478 3.071", "O -1.128 0.712 1.825", "Si -0.731 0.056 0.383", "O -0.092 -1.444 0.367", "Si 1.231 -2.229 0.961", "O -0.276 1.088 -0.801", "Si -1.006 2.004 -1.957", "O -2.276 -0.331 -0.178", "Si -3.795 -0.182 0.438", "F 1.315 0.527 1.081", "N 2.543 0.589 -1.304", "O 3.505 0.642 2.558", "O -1.668 -1.769 -2.512", "O 0.997 -1.098 -2.975", "H 0.545 0.571 3.808", "H 0.358 2.690 2.621", "H -1.447 1.898 3.994", "H 2.466 -1.897 0.217", "H 1.415 -1.989 2.409", "H 0.953 -3.674 0.758", "H 0.040 2.872 -2.545", "H -1.597 1.158 -3.019", "H -2.069 2.844 -1.353", "H -4.128 1.241 0.694", "H -3.937 -0.947 1.702", "H -4.731 -0.729 -0.572", "H -1.988 -1.318 -1.700", "H 2.103 0.631 -0.351", "H 3.500 0.228 -1.238", "H 2.571 1.529 -1.712", "H 2.665 0.589 2.041", "H 3.275 0.291 3.431", "H -1.726 -2.714 -2.307", "H 0.061 -1.342 -2.777", "H 1.445 -1.941 -3.141", "H 1.970 -0.036 -1.917"], "intermediate 1": ["Si -1.252 3.782 -0.206", "O -1.045 2.199 -0.602", "Si -0.058 0.966 -0.069", "O 1.456 0.724 -0.759", "Si 1.885 0.063 -2.215", "O -0.520 -0.018 1.210", "Si -0.229 0.096 2.836", "O -0.798 -0.149 -1.213", "Si -2.043 0.081 -2.258", "F 0.687 2.054 1.068", "N -0.123 -2.713 -0.338", "O 2.129 -2.418 1.293", "O -2.941 -1.465 0.951", "O 3.372 0.036 1.119", "H -0.019 4.571 -0.447", "H -1.668 3.940 1.209", "H -2.331 4.303 -1.081", "H 1.697 -1.406 -2.236", "H 3.330 0.353 -2.381", "H 1.136 0.680 -3.333", "H -0.917 1.271 3.424", "H 1.216 0.156 3.148", "H -0.796 -1.135 3.437", "H -1.719 1.073 -3.313", "H -3.293 0.499 -1.577", "H -2.289 -1.229 -2.916", "H -2.115 -0.938 0.953", "H 0.070 -3.358 -1.111", "H -0.879 -3.098 0.237", "H 0.738 -2.600 0.251", "H 2.805 -3.097 1.145", "H 2.612 -1.556 1.244", "H -3.640 -0.820 0.771", "H -0.420 -1.783 -0.716", "H 2.722 0.449 0.508", "H 3.238 0.489 1.966"], "saddle 2": ["Si -1.659 3.330 -0.357", "O -0.602 2.075 -0.404", "Si 0.852 1.441 -0.106", "O 1.866 1.290 -1.362", "Si 2.612 0.192 -2.338", "O 0.965 0.318 1.054", "Si 1.658 -0.187 2.455", "O -0.246 -0.448 -1.192", "Si -1.113 -0.191 -2.534", "F 1.568 2.718 0.650", "N 0.850 -2.692 -0.356", "O -0.871 -3.041 1.911", "O -1.911 -0.733 0.883", "O -2.118 1.390 2.654", "H -1.423 4.172 0.840", "H -3.032 2.782 -0.326", "H -1.485 4.154 -1.578", "H 3.846 0.840 -2.840", "H 1.760 -0.176 -3.490", "H 2.976 -1.023 -1.573", "H 2.655 0.802 2.931", "H 2.329 -1.484 2.205", "H 0.603 -0.364 3.479", "H -1.036 -1.351 -3.474", "H -0.676 1.009 -3.304", "H -2.564 0.010 -2.233", "H -1.297 -0.598 0.099", "H 0.758 -3.450 -1.038", "H 0.337 -2.944 0.515", "H 1.843 -2.563 -0.143", "H -1.307 -2.193 1.644", "H -0.542 -2.889 2.810", "H -2.791 -0.875 0.505", "H 0.426 -1.777 -0.752", "H -1.248 1.799 2.758", "H -1.982 0.662 2.004"], "the products' complex": ["Si -1.374 2.725 2.992", "O -0.467 1.524 2.358", "Si -0.113 1.055 0.727", "O -1.218 2.137 0.103", "Si -1.718 2.566 -1.403", "O -0.584 -0.538 0.991", "Si -1.573 -1.161 2.163", "O 3.192 -0.136 -0.496", "Si 3.023 -0.115 -2.145", "F 0.296 0.578 -0.926", "N -1.022 -1.623 -1.939", "O 1.701 -2.234 0.684", "O 0.668 -3.762 -1.310", "O 1.523 1.427 0.879", "H -0.928 4.069 2.535", "H -2.818 2.581 2.674", "H -1.225 2.670 4.469", "H -0.613 3.148 -2.204", "H -2.297 1.412 -2.135", "H -2.773 3.595 -1.229", "H -2.818 -0.368 2.297", "H -0.890 -1.250 3.475", "H -1.920 -2.532 1.716", "H 4.326 -0.559 -2.699", "H 2.718 1.250 -2.639", "H 1.977 -1.057 -2.610", "H 0.911 -1.666 0.795", "H 1.111 -3.288 -0.558", "H -1.147 -1.534 -2.952", "H -1.942 -1.698 -1.494", "H -0.530 -0.784 -1.570", "H 2.364 -1.624 0.297", "H 0.242 -4.535 -0.908", "H 2.603 0.480 0.022", "H 1.768 1.727 1.766", "H -0.453 -2.480 -1.726"]}, "run_times": ["search by a learned potential (OrbMol-v2) plus a model of solvation (36 atoms): 1,009 s on 32 vCPUs (AMD EPYC).", "convergence of saddles, with the descents to their ends, by B3LYP-D4 in C-PCM water, in PySCF, 5 runs (36 atoms): 1,084 to 1,427 s each on 16 vCPUs (AMD EPYC, Intel Xeon).", "relaxation of the lowest candidates by B3LYP-D4 in C-PCM water, in PySCF, 3 runs (36 atoms): 885 to 1,128 s each on 16 vCPUs (AMD EPYC, Intel Xeon).", "vibrations by B3LYP-D4 in C-PCM water, in PySCF, 5 runs (36 atoms): 1,719 to 3,000 s each on 32 vCPUs (AMD EPYC, Intel Xeon).", "def2-TZVPD single points in PySCF, in four functionals in SMD water, and in ωB97M-V also in C-PCM and a vacuum, 7 runs (36 atoms): 1,153 to 1,475 s each on 8 vCPUs (AMD EPYC, Intel Xeon).", "search by a learned potential (OrbMol-v2) plus a model of solvation, 3 runs (15 to 21 atoms): 192 to 397 s each on 16 vCPUs (AMD EPYC).", "relaxation of the lowest candidates by B3LYP-D4 in C-PCM water, in PySCF, 2 runs (17 to 21 atoms): 213 to 409 s each on 8 vCPUs (AMD EPYC).", "vibrations by B3LYP-D4 in C-PCM water, in PySCF, 2 runs (17 to 21 atoms): 227 to 614 s each on 16 vCPUs (AMD EPYC).", "relaxation of the lowest candidates by B3LYP-D4 in C-PCM water, in PySCF, 3 runs (2 to 15 atoms): 12 to 152 s each on 4 vCPUs (AMD EPYC).", "vibrations by B3LYP-D4 in C-PCM water, in PySCF, 3 runs (2 to 15 atoms): 7 to 250 s each on 4 vCPUs (AMD EPYC).", "search by a learned potential (OrbMol-v2) plus a model of solvation, 2 runs (2 to 6 atoms): 11 to 18 s each on 4 vCPUs (AMD EPYC).", "def2-TZVPD single points in PySCF, in four functionals in SMD water, and in ωB97M-V also in C-PCM and a vacuum, 5 runs (2 to 21 atoms): 11 to 406 s each on 4 vCPUs (AMD EPYC)."]}